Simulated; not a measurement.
{"formula": "Y6SbAs3P2", "space_group": "C2/m", "property": "Mössbauer parameters", "of": {"nucleus": "121Sb"}, "method": {"name": "r²SCAN", "program": "dft", "known_error": "In our tests its isomer shifts missed 16 measured ones by 0.5 mm/s on average, and its quadrupole couplings missed 83 measured ones of various elements, three of them Sb's, by 10% in the median."}, "notes": ["The parameters are for atoms at rest. Velocities are for the γ ray of 37.13 keV. The coupling is eQVzz, for the ground level's tabulated quadrupole moment Q of −543 mb (Stone, IAEA, INDC(NDS)-0833, 2021).", "The isomer shift is against InSb, from the density at the nucleus by a straight line that is fitted to the measured shifts of 16 sites. In our tests that line put InSb itself at +0.47 mm/s, and not at zero. How well it ranks similar crystals hasn't been tested.", "Spin–orbit coupling is left out, which can move the gradients at and beside Sb. In our tests it moved some heavy elements' by next to nothing, and Bi's in Bi₂Se₃ by over half."], "caution": "Some of these results are doubtful; see the notes after them.", "values": {"sites": {"Sb": {"isomer_shift_mm_per_s": 1.37, "quadrupole_coupling_mm_per_s": 0.45, "Vzz_1e21_V_per_m2": -1.02, "asymmetry": 0.76, "Vzz_axis": "at 45° to its shortest bond (to Y)"}}}, "structure": {"cell": {"a": 18, "b": 4.125, "c": 8.285, "beta": 103.17}, "sites": [["Y", "4i", 0.1694, 0, 0.5801], ["Y", "4i", 0.1723, 0, 0.0916], ["Y", "4i", 0.4974, 0, 0.7361], ["Sb", "2a", 0, 0, 0], ["As", "2c", 0, 0, 0.5], ["As", "4i", 0.3347, 0, 0.1683], ["P", "4i", 0.332, 0, 0.6641]], "relaxed_in": "r²SCAN", "starting_structure": "a calculated one from the Alexandria database"}, "ground_state": {"method": "r²SCAN", "program": "dft", "energy_above_hull_meV_per_atom": 30, "magnetic_order": "none"}, "notes_on_the_results": {"notes": ["At Sb, a coarser mesh of k-points changes the quadrupole coupling by 0.06 mm/s.", "By Löwdin's projections, Sb's valence shell holds 1.49 s and 3.97 p electrons, of which the p orbital along the axis of Vzz holds 1.33 electrons, and the two across it 1.32 each on average. These counts move charge from anions to cations, so they compare only between sites with like neighbours, and to about 0.03 electron. In our tests an imbalance of under 0.2 electron followed the gradient poorly. In a few test crystals an s electron was worth about −19 mm/s of shift, and a p electron +1."]}, "run_times": {"this_property": ["r²SCAN single point with electric field gradients, 2 runs (12 atoms): 9 s (288 k-points) and 25 s (648 k-points) on 16 vCPUs (AMD EPYC).", "r²SCAN single point (12 atoms, 288 k-points): 15 s on 16 vCPUs (AMD EPYC).", "Together these used 13 vCPU-minutes."]}}